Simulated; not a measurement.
{"material": "amorphous Be₀.₈Hf₀.₂O₁.₂ on InGaAs₂", "family": "amorphous insulators on silicon, germanium and other cubic channels", "design": {"channel": "InGaAs2", "host": "Be", "guest": "Hf", "share": 0.2, "nitrogen": 0}, "what": "one cell of amorphous Be₀.₈Hf₀.₂O₁.₂", "formula": "Be48Hf12O72", "method": "Quenched from the melt with the learned potential PET-MAD, which also gave the vibrations, and relaxed with its cell in r²SCAN (our DFT code). The gap with vibrations is from one snapshot, so its difference from the gap at rest is noisy. A gap is at Γ. It passes over one filled level for every 20 anions, and up to as many empty ones that are spread over fewer than ten atoms. The optical permittivity is from r²SCAN in VASP.", "check_against_measurements": {"summary": "This method failed its check, against internal photoemission from one group on 12 channels and photoemission from seven groups on silicon. Between channels, a change in the insulator's conduction edge over the channel's valence edge was 0.68 eV off (root mean square), where 0.5 was allowed and predicting no change gives 0.70. A change of insulator was 0.69 eV off for electrons, against 0.64, and 0.87 for holes, against 0.92. Without silica, both were about twice as far off as predicting no change. Against internal photoemission, the conduction edges of insulators other than silica lay 0.5 eV too low on silicon, on average, and 0.5 eV too high on germanium. Barriers for holes were 0.7 eV too high on average, and Al₂O₃'s and HfO₂'s on silicon 0.9 to 2.3 eV too high. Nine of the alloy channels weren't compared, SiGe among them. The channel's gap, which the barrier for electrons subtracts, is unchecked, as are the density, the permittivity and the bonds.", "properties": {}}, "caveats": ["By our own rule, a cell is partly crystallised if its cations' strongest Bragg peak is over half a perfect crystal's. Glassy ones have 0.15 to 0.4 of it, and some lie between.", "The hybrid's gaps of these glasses can miss those of real films by about 2 eV either way. Silica's is 9.9 eV against a measured 8.9 (Afanas'ev and Stesmans, 2000)."], "quench_ps": 14.7, "partly_crystallised": false, "density_g_cm3": 4.721, "optical_permittivity_zz": 3.083, "gap_ev": {"r2scan": 5.347, "hse06": 6.205, "dielectric_dependent_pbe0": 7.713, "dielectric_dependent_pbe0_with_vibrations": 7.696}, "cations": {"Be": {"anions_around": 3.646, "median_bond_angstrom": 1.608}, "Hf": {"anions_around": 6.417, "median_bond_angstrom": 2.096}}, "largest_force_left_ev_angstrom": 0.033, "structure_from_learned_potential": {"lattice_angstrom": [[10.94, 0.0, 0.0], [0.0, 10.94, 0.0], [0.0, 0.0, 10.94]], "sites_fractional": [["Be", 0.6532, 0.8925, 0.2202], ["O", 0.9532, 0.0618, 0.8043], ["Be", 0.7361, 0.2679, 0.7403], ["O", 0.825, 0.6212, 0.3937], ["O", 0.1587, 0.4629, 0.3102], ["O", 0.7276, 0.4774, 0.5494], ["Be", 0.5938, 0.8341, 0.4904], ["O", 0.8747, 0.2734, 0.6848], ["O", 0.1107, 0.0438, 0.4247], ["Be", 0.716, 0.7007, 0.3304], ["Hf", 0.5722, 0.4149, 0.2556], ["O", 0.9773, 0.3012, 0.2203], ["Be", 0.4918, 0.8443, 0.8201], ["Be", 0.15, 0.6685, 0.5616], ["Be", 0.0287, 0.413, 0.3104], ["Be", 0.4575, 0.2897, 0.7545], ["Be", 0.0834, 0.2211, 0.1457], ["O", 0.7338, 0.3557, 0.8539], ["O", 0.5941, 0.2394, 0.2215], ["Hf", 0.3192, 0.8894, 0.5819], ["O", 0.0739, 0.2653, 0.8576], ["Be", 0.1879, 0.1999, 0.7896], ["Be", 0.0409, 0.8165, 0.0267], ["Be", 0.608, 0.3996, 0.5495], ["Be", 0.8465, 0.4273, 0.8827], ["O", 0.9488, 0.3862, 0.426], ["O", 0.1601, 0.3489, 0.0839], ["Be", 0.291, 0.282, 0.1391], ["O", 0.6495, 0.8561, 0.0687], ["O", 0.4543, 0.0739, 0.3319], ["O", 0.7664, 0.6759, 0.9861], ["Be", 0.3539, 0.6364, 0.1809], ["O", 0.7208, 0.1107, 0.7524], ["O", 0.0062, 0.6396, 0.5301], ["Hf", 0.2832, 0.1197, 0.3675], ["O", 0.9732, 0.8439, 0.6912], ["O", 0.6787, 0.9365, 0.5055], ["O", 0.1806, 0.8015, 0.498], ["O", 0.4038, 0.6146, 0.3138], ["Be", 0.4899, 0.7252, 0.3615], ["Be", 0.2138, 0.4548, 0.1766], ["Be", 0.9996, 0.9928, 0.1194], ["Hf", 0.3199, 0.4513, 0.4044], ["O", 0.9363, 0.5208, 0.2051], ["O", 0.4984, 0.0518, 0.0925], ["Hf", 0.7475, 0.6744, 0.7987], ["Be", 0.4691, 0.3789, 0.9917], ["Be", 0.9383, 0.9154, 0.8204], ["O", 0.4278, 0.7178, 0.0914], ["O", 0.5841, 0.9389, 0.7659], ["O", 0.1169, 0.8945, 0.1288], ["O", 0.2441, 0.5467, 0.5455], ["O", 0.0383, 0.6627, 0.0263], ["O", 0.1196, 0.1732, 0.6562], ["Hf", 0.0522, 0.0034, 0.5929], ["Be", 0.8595, 0.1252, 0.6978], ["Be", 0.6146, 0.4101, 0.7934], ["O", 0.527, 0.8372, 0.2671], ["O", 0.4524, 0.8401, 0.469], ["O", 0.1803, 0.9255, 0.7154], ["O", 0.2771, 0.281, 0.4713], ["Hf", 0.9127, 0.4777, 0.5718], ["O", 0.2432, 0.5786, 0.1182], ["Be", 0.5804, 0.0775, 0.7442], ["O", 0.388, 0.806, 0.7266], ["Be", 0.2585, 0.2091, 0.5976], ["Be", 0.0189, 0.2825, 0.7102], ["Be", 0.0043, 0.6364, 0.1643], ["O", 0.4903, 0.3828, 0.8574], ["Be", 0.2975, 0.7051, 0.786], ["Hf", 0.1105, 0.8859, 0.3175], ["O", 0.6184, 0.6984, 0.4423], ["O", 0.5143, 0.4162, 0.4363], ["Be", 0.1869, 0.6206, 0.9923], ["O", 0.8889, 0.5515, 0.815], ["O", 0.3596, 0.378, 0.2322], ["O", 0.9486, 0.9751, 0.2589], ["O", 0.6764, 0.0321, 0.2517], ["O", 0.7985, 0.8689, 0.8514], ["O", 0.5925, 0.3177, 0.6684], ["O", 0.1658, 0.6815, 0.7123], ["O", 0.8056, 0.1794, 0.3645], ["Be", 0.5256, 0.9221, 0.0503], ["O", 0.2575, 0.7264, 0.9236], ["Be", 0.0103, 0.143, 0.9148], ["Be", 0.7229, 0.6206, 0.5119], ["Be", 0.5396, 0.1019, 0.2213], ["Be", 0.7169, 0.9665, 0.7914], ["O", 0.2991, 0.2973, 0.7217], ["O", 0.3831, 0.2675, 0.028], ["O", 0.425, 0.9046, 0.9455], ["O", 0.224, 0.087, 0.8822], ["O", 0.2148, 0.1741, 0.2069], ["Be", 0.7065, 0.1673, 0.2697], ["Be", 0.8627, 0.3043, 0.3347], ["O", 0.9399, 0.8485, 0.4616], ["Be", 0.917, 0.7676, 0.5857], ["O", 0.2879, 0.9296, 0.3217], ["O", 0.6731, 0.6018, 0.2264], ["Be", 0.9397, 0.403, 0.1276], ["O", 0.8852, 0.0602, 0.5719], ["O", 0.3153, 0.071, 0.5623], ["O", 0.0624, 0.8689, 0.8915], ["Be", 0.7823, 0.828, 0.0009], ["Be", 0.5037, 0.6048, 0.798], ["O", 0.9023, 0.8661, 0.0691], ["O", 0.7677, 0.8249, 0.2808], ["Be", 0.4345, 0.9264, 0.3336], ["O", 0.7549, 0.3975, 0.2855], ["O", 0.3709, 0.577, 0.7734], ["Be", 0.8913, 0.8459, 0.2123], ["O", 0.0158, 0.1214, 0.0533], ["O", 0.0006, 0.7333, 0.2689], ["Hf", 0.5997, 0.6573, 0.065], ["Be", 0.1631, 0.964, 0.8498], ["Hf", 0.8111, 0.9944, 0.4055], ["Be", 0.3577, 0.7859, 0.9926], ["Hf", 0.2239, 0.4821, 0.7214], ["O", 0.5574, 0.7172, 0.8726], ["Hf", 0.394, 0.105, 0.9512], ["O", 0.6246, 0.5483, 0.7546], ["Be", 0.0972, 0.8017, 0.756], ["O", 0.9462, 0.4208, 0.9875], ["O", 0.5385, 0.4763, 0.0739], ["Be", 0.0944, 0.3754, 0.9562], ["Be", 0.9456, 0.7026, 0.4029], ["O", 0.7925, 0.6985, 0.6194], ["O", 0.059, 0.4141, 0.6654], ["O", 0.139, 0.5053, 0.894], ["Be", 0.8073, 0.5295, 0.277], ["O", 0.4746, 0.1491, 0.7971], ["Be", 0.9967, 0.5569, 0.9257]]}, "structure_after_r2scan": {"lattice_angstrom": [[11.07, -0.118, -0.122], [-0.118, 10.823, 0.095], [-0.122, 0.095, 10.944]], "sites_fractional": [["Be", 0.6523, 0.8925, 0.2195], ["O", 0.9528, 0.0626, 0.8026], ["Be", 0.738, 0.2673, 0.7421], ["O", 0.8221, 0.6202, 0.3935], ["O", 0.1602, 0.4579, 0.3084], ["O", 0.728, 0.4718, 0.551], ["Be", 0.5963, 0.8326, 0.4929], ["O", 0.8757, 0.2765, 0.6858], ["O", 0.1177, 0.0421, 0.428], ["Be", 0.7135, 0.7008, 0.3314], ["Hf", 0.5682, 0.412, 0.2578], ["O", 0.9794, 0.3058, 0.2204], ["Be", 0.4917, 0.8447, 0.8145], ["Be", 0.1489, 0.664, 0.5587], ["Be", 0.0435, 0.3855, 0.3254], ["Be", 0.4586, 0.2878, 0.7584], ["Be", 0.0839, 0.2233, 0.1454], ["O", 0.7352, 0.3569, 0.8527], ["O", 0.5965, 0.239, 0.2165], ["Hf", 0.3173, 0.8889, 0.5744], ["O", 0.0787, 0.2655, 0.8566], ["Be", 0.1902, 0.1996, 0.7904], ["Be", 0.0416, 0.8191, 0.026], ["Be", 0.606, 0.3976, 0.5521], ["Be", 0.8489, 0.4274, 0.8838], ["O", 0.9524, 0.3811, 0.4293], ["O", 0.1619, 0.3508, 0.0844], ["Be", 0.2923, 0.2842, 0.1437], ["O", 0.6499, 0.8574, 0.0678], ["O", 0.4586, 0.078, 0.3355], ["O", 0.7626, 0.675, 0.9856], ["Be", 0.3547, 0.6409, 0.181], ["O", 0.7222, 0.112, 0.7494], ["O", 0.0048, 0.6371, 0.5294], ["Hf", 0.2907, 0.1245, 0.3704], ["O", 0.9723, 0.842, 0.691], ["O", 0.6848, 0.9344, 0.506], ["O", 0.1817, 0.7927, 0.4903], ["O", 0.4005, 0.6186, 0.3154], ["Be", 0.491, 0.7263, 0.3621], ["Be", 0.1986, 0.4611, 0.1725], ["Be", 0.001, 0.9946, 0.1202], ["Hf", 0.3236, 0.4539, 0.4065], ["O", 0.9098, 0.531, 0.1863], ["O", 0.4927, 0.0463, 0.0976], ["Hf", 0.7478, 0.6738, 0.7974], ["Be", 0.4669, 0.3784, 0.9921], ["Be", 0.9387, 0.9144, 0.8177], ["O", 0.4306, 0.7209, 0.0906], ["O", 0.5846, 0.9385, 0.7586], ["O", 0.1174, 0.8975, 0.1295], ["O", 0.2436, 0.5434, 0.5462], ["O", 0.0393, 0.6643, 0.0257], ["O", 0.1212, 0.1748, 0.6565], ["Hf", 0.051, 0.0062, 0.5924], ["Be", 0.8601, 0.1262, 0.6951], ["Be", 0.615, 0.4098, 0.7927], ["O", 0.5271, 0.8409, 0.2709], ["O", 0.4564, 0.8407, 0.474], ["O", 0.1802, 0.9226, 0.711], ["O", 0.2753, 0.2833, 0.4754], ["Hf", 0.9109, 0.4737, 0.572], ["O", 0.2438, 0.5823, 0.1185], ["Be", 0.5806, 0.0797, 0.7466], ["O", 0.3859, 0.8066, 0.722], ["Be", 0.2605, 0.2085, 0.6003], ["Be", 0.0207, 0.2832, 0.712], ["Be", 0.9887, 0.6421, 0.1586], ["O", 0.4937, 0.3832, 0.8594], ["Be", 0.2968, 0.7059, 0.7837], ["Hf", 0.1133, 0.8859, 0.3184], ["O", 0.6187, 0.6967, 0.4437], ["O", 0.5138, 0.4174, 0.4398], ["Be", 0.1863, 0.6246, 0.9915], ["O", 0.8896, 0.555, 0.8183], ["O", 0.3687, 0.3678, 0.2433], ["O", 0.9519, 0.9768, 0.2586], ["O", 0.6769, 0.0324, 0.2501], ["O", 0.7982, 0.8687, 0.8476], ["O", 0.589, 0.3157, 0.6713], ["O", 0.1654, 0.6796, 0.7096], ["O", 0.807, 0.1799, 0.3624], ["Be", 0.5267, 0.9211, 0.0484], ["O", 0.2576, 0.7306, 0.9203], ["Be", 0.0118, 0.1425, 0.9133], ["Be", 0.7231, 0.6171, 0.5125], ["Be", 0.5403, 0.1009, 0.2224], ["Be", 0.7169, 0.9652, 0.7831], ["O", 0.3015, 0.2953, 0.7261], ["O", 0.3789, 0.2681, 0.0302], ["O", 0.4297, 0.9056, 0.939], ["O", 0.2244, 0.0836, 0.8811], ["O", 0.2111, 0.1756, 0.2121], ["Be", 0.7077, 0.169, 0.2664], ["Be", 0.8571, 0.3097, 0.3385], ["O", 0.9403, 0.8483, 0.4615], ["Be", 0.9175, 0.7651, 0.5847], ["O", 0.2913, 0.9315, 0.3303], ["O", 0.6652, 0.6031, 0.2286], ["Be", 0.9347, 0.4079, 0.128], ["O", 0.8875, 0.064, 0.5699], ["O", 0.32, 0.0739, 0.5655], ["O", 0.0623, 0.8689, 0.8895], ["Be", 0.7813, 0.8285, 0.9996], ["Be", 0.5024, 0.6032, 0.7961], ["O", 0.9027, 0.8654, 0.0685], ["O", 0.7676, 0.8258, 0.2797], ["Be", 0.4379, 0.9288, 0.3382], ["O", 0.7507, 0.3978, 0.2929], ["O", 0.3691, 0.577, 0.7769], ["Be", 0.8913, 0.8471, 0.213], ["O", 0.0168, 0.1239, 0.0524], ["O", 0.9966, 0.7337, 0.2686], ["Hf", 0.5983, 0.6567, 0.0619], ["Be", 0.1668, 0.9589, 0.8462], ["Hf", 0.8121, 0.9933, 0.4029], ["Be", 0.3619, 0.7864, 0.9878], ["Hf", 0.2232, 0.4809, 0.7232], ["O", 0.5554, 0.7164, 0.8704], ["Hf", 0.3915, 0.104, 0.9552], ["O", 0.621, 0.5502, 0.7493], ["Be", 0.097, 0.799, 0.752], ["O", 0.9503, 0.4159, 0.9866], ["O", 0.5327, 0.4759, 0.0761], ["Be", 0.0944, 0.376, 0.9558], ["Be", 0.9437, 0.7016, 0.4021], ["O", 0.7945, 0.6944, 0.6189], ["O", 0.058, 0.4163, 0.6666], ["O", 0.1381, 0.5087, 0.8947], ["Be", 0.8, 0.5315, 0.2742], ["O", 0.4794, 0.1474, 0.807], ["Be", 0.9989, 0.5576, 0.9255]]}, "run_times": ["r²SCAN and HSE06 on the channel's crystal in our DFT code (8 atoms): 279 s on 16 vCPUs (AMD EPYC).", "melt, quench and vibrations of the glass with PET-MAD, 6 runs (132 atoms): 2,787 to 2,950 s each on 4 vCPUs (AMD EPYC).", "r²SCAN relaxation of the glass in our DFT code, 6 runs (132 atoms): 144 to 952 s each on 16 vCPUs (AMD EPYC, Intel Xeon).", "levels of the glass in our DFT code, once with HSE06 and twice with dielectric-dependent PBE0, 6 runs (132 atoms): 293 to 838 s each on 16 vCPUs (AMD EPYC, Intel Xeon).", "melt and quench of the insulator on the channel with PET-MAD, 10 runs (287 atoms): 666 to 1,872 s each on 16 vCPUs (AMD EPYC, Intel Xeon).", "r²SCAN relaxation of the stack in our DFT code, 10 runs (287 atoms): 235 to 512 s each on 16 vCPUs (AMD EPYC, Intel Xeon)."]}